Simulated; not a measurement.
{"formula": "YScO3", "space_group": "Ibca", "property": "point defect", "of": {"defect": "interstitial H"}, "method": {"name": "HSE06 supercell at one k-point, with the atoms relaxed from where r²SCAN left them after a search in PBEsol, and corrected for its size, with r²SCAN's changes of energy in a larger supercell of 160 atoms", "program": "VASP 6.6.1, with our DFT code for the band gap and the permittivities, and pydefect 0.10.1 for the correction", "known_error": "Hydrogen's levels were 0.09 eV from measured ones on average in eight semiconductors, though in wide gaps it came out deep where a shallow state is also seen; those tests had no larger supercell and no relaxation in the hybrid."}, "notes": ["Charges from +1 to −1 were calculated, in a supercell of 80 atoms whose images lie 10.2 Å apart. There, at one mean-value k-point, away from Γ, VASP relaxed 23 defect structures with PBEsol, and then, with r²SCAN, the best at each charge that the defect held. A relaxation stops, often at its first step in the second functional, once it is predicted to gain under 4 meV more in the first or 8 meV in the second, and that gain is counted. One that runs out of steps may have up to 50 meV left. The size correction (after Kumagai and Oba) uses a static permittivity of 14.6 to 17.7 by axis.", "Only its likeliest places were calculated, so a lower one may have been missed. Only the nearest neighbours are listed, so longer bonds may be left out.", "The remaining notes are on the crystal's structure and ground state.", "The gap in r²SCAN is typically 20 to 30% too narrow, by our tests."], "caution": "Some of these results are doubtful; see the notes after them.", "values": {"host_band_gap_eV": 5.64, "stable_charges": [1, -1], "transition_levels": [{"charges": "+1/-1", "above_valence_band_eV": 3.7, "below_conduction_band_eV": 1.94}]}, "structure": {"cell": {"a": 10.187, "b": 10.213, "c": 10.293}, "sites": [["Y", "8d", 0.25, 0.0322, 0], ["Y", "8e", 0, 0.25, 0.0361], ["Sc", "8b", 0.25, 0.25, 0.25], ["Sc", "8c", 0.4626, 0, 0.25], ["O", "16f", 0.1098, 0.1505, 0.8744], ["O", "16f", 0.1163, 0.1082, 0.1616], ["O", "16f", 0.1577, 0.1224, 0.6182]], "relaxed_in": "r²SCAN", "starting_structure": "an ordered model of a disordered alloy, made by putting other elements into a structure from the Materials Project or the Crystallography Open Database and relaxing it with the learned potential PET-OMat"}, "ground_state": {"method": "r²SCAN", "program": "our DFT code", "energy_above_hull_meV_per_atom": 38, "magnetic_order": "none"}, "notes_on_the_results": {"notes": ["VASP then relaxed the perfect cell and four of the defect's structures in HSE06, on the same lattice. The perfect cell's atoms moved by up to 0.01 Å, which gained 0.01 eV, and the defect's structures were given the same moves beforehand. The valence-band top is the perfect cell's highest level, moved by r²SCAN's step from its k-point to the true top. The gap of 5.64 eV is HSE06's by our DFT code on r²SCAN's structure, plus the 0.02 eV by which relaxing widened it at the cell's k-point.", "With r²SCAN, VASP also relaxed the states that are stable or nearly so in a larger supercell, of 160 atoms whose images lie 14.4 Å apart, and corrected them likewise. That changed their energies by +0.01 eV at +1, +0.01 eV at 0 and −0.02 eV at −1. HSE06 wasn't run in that cell, and its energies at those charges are given the same changes.", "As the Fermi level rises through the gap, the defect's charge goes from +1 to −1. (+1/−1) lies 3.70 eV above the valence-band top and 1.94 eV below the conduction-band bottom. It takes more than one electron at once (negative U), and there the charge 0 lies 1.34 eV higher.", "Counting from the valence-band top, the study from r²SCAN's energies, in HSE06's gap of 5.62 eV on r²SCAN's structure, has (+1/−1) at 3.58 eV.", "At a charge of +1, it has 1 O at 1.00 Å. At a charge of −1, it has 1 Sc at 2.05 Å, 2 Y at 2.16 to 2.19 Å and 3 O at 2.35 to 2.48 Å.", "The defect's own relaxation in HSE06 gained 0.02 eV at +1, 0.01 eV at 0 and 0.02 eV at −1.", "From H₂ gas at 1000 K and 1 bar, whatever else that would form, H⁺ costs −2.32 eV with the Fermi level at the valence-band top.", "HSE06 often makes so wide a gap too narrow, by a few tenths of an eV or, in the widest, by over 2 eV, so levels may lie further from one edge or both than is given, and one just inside the true gap may be missed.", "The remaining notes are on the crystal's structure and ground state.", "Another structure of this formula, one from the Materials Project in space group Pnma, lies 23 meV per atom below the crystal."]}, "run_times": {"this_property": ["Our DFT code, r²SCAN single point (40 atoms, 3×3×3 k-mesh): 17 s on 4 vCPUs (AMD EPYC).", "Our DFT code, HSE06 single point with band energies (40 atoms, 16 k-points, bands at 5 k-points): 5.4 min on 16 vCPUs (Intel Xeon).", "Our DFT code, r²SCAN single point with band energies (40 atoms, 32 k-points, bands at 4 k-points): 28 s on 4 vCPUs (Intel Xeon 6975P-C).", "Our DFT code, r²SCAN DFPT Γ-point phonons, permittivity and Born charges with their ground state (40 atoms, 3×3×3 k-mesh, further k-points of its own for the field's response): 7 s on one H100 GPU.", "pydefect, finite-size charge corrections, 34 runs: 2 to 5 s each on 4 vCPUs (AMD EPYC), summing to 94 s.", "Its runs, timed or not, include those on the perfect crystal, and the semilocal search for the defect's structures."]}}